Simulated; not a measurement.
{"formula": "Ba3Er2Cu2PtO10", "space_group": "C2/m", "property": "electronic permittivity and Born charges", "method": {"name": "HSE06 perturbation theory, with the ions held, on the structure from r²SCAN, in its magnetic order", "program": "our DFT code", "known_error": "In our tests of HSE06 on 15 magnetic insulators, beside four in which it gave no value or didn't finish, the electronic permittivity was typically 6% from the measured one, and no crystal's mean error was much over 10%, except in two compounds of Eu, whose values were 20 and 51% too high, but no tested crystal had 4f in the core."}, "notes": ["The indices and the reflectance, at normal incidence, hold well below the gap and above the vibrations, and the polarisability is by Clausius and Mossotti's relation. A single permittivity is a mean over directions, and the single index and the reflectance follow from the mean electronic permittivity. The principal indices are listed lowest first, and the birefringence is their spread.", "Tensors have x along a and y in the plane of a and b, and a Born tensor is that of the atom at its site's listed position, with a row for each direction of the field. An element's sites are numbered in the structure's order.", "The structure's stability wasn't tested in HSE06.", "The values leave out spin–orbit coupling.", "The remaining notes are on the crystal's structure and ground state.", "Er is calculated as trivalent, with its 4f electrons held in the core, so their moment and levels are left out. Its PAW file is pslibrary's, regenerated with an added f projector that was set by agreement with VASP.", "The ground state's values with spin–orbit coupling are our DFT code's without it, plus the changes that VASP finds in r²SCAN, since our DFT code can't add it with our PAW files that hold 4f electrons in the core.", "r²SCAN can choose the wrong magnetic order, or give one to a crystal that really has none."], "caution": "Some of these results are doubtful; see the notes after them.", "structure": {"cell": {"a": 12.417, "b": 5.8, "c": 7.363, "beta": 105.68}, "sites": [["Ba", "2a", 0, 0, 0], ["Ba", "4i", 0.1528, 0, 0.5397], ["Er", "4i", 0.3107, 0, 0.1255], ["Cu", "4i", 0.4104, 0, 0.8004], ["Pt", "2d", 0, 0.5, 0.5], ["O", "4i", 0.3326, 0, 0.4491], ["O", "8j", 0.0183, 0.281, 0.7206], ["O", "8j", 0.184, 0.2714, 0.1262]], "relaxed_in": "r²SCAN", "starting_structure": "a calculated one from the Materials Project"}, "values": {"electronic_permittivity": 4.35, "refractive_index": 2.09, "principal_refractive_indices": [2.028, 2.039, 2.186], "birefringence": 0.159, "reflectance_below_the_gap": 0.124, "electronic_polarisability_Å3_per_formula_unit": 32.1, "electronic_permittivity_tensor": [[4.59, 0, -0.29], [0, 4.11, 0], [-0.29, 0, 4.35]], "born_charges_e": [{"site": "Ba1", "mean": 3.01, "tensor": [[2.54, 0, 0.12], [0, 3.36, 0], [-0.01, 0, 3.11]]}, {"site": "Ba2", "mean": 2.89, "tensor": [[3.26, 0, -0.05], [0, 3.11, 0], [0.1, 0, 2.28]]}, {"site": "Er", "mean": 3.71, "tensor": [[3.75, 0, 0.11], [0, 3.39, 0], [0.03, 0, 3.98]]}, {"site": "Cu", "mean": 1.75, "tensor": [[2.28, 0, -0.75], [0, 1.57, 0], [-0.96, 0, 1.39]]}, {"site": "Pt", "mean": 2.38, "tensor": [[2.47, 0, -0.32], [0, 1.59, 0], [-0.1, 0, 3.08]]}, {"site": "O1", "mean": -2.23, "tensor": [[-3.23, 0, -0.04], [0, -1.49, 0], [-0.09, 0, -1.99]]}, {"site": "O2", "mean": -2.07, "tensor": [[-1.8, 0.02, 0.26], [-0.02, -2.07, 0.51], [0.28, 0.59, -2.34]]}, {"site": "O3", "mean": -2.33, "tensor": [[-2.49, 0.62, 0.15], [0.62, -2.46, 0.09], [0.21, 0.02, -2.04]]}]}, "ground_state": {"method": "r²SCAN", "program": "our DFT code", "energy_above_hull_meV_per_atom": 0, "magnetic_order_without_4f_moments": "antiferromagnetic"}, "notes_on_the_results": {"notes": ["Where the gap without exact exchange is narrow or closed, as it is here, HSE06's electronic permittivity can be far off.", "The remaining notes are on the crystal's structure and ground state.", "Without a U, the gap in r²SCAN of a compound with moments on an open d shell can be several times too narrow."]}, "run_times": {"this_property": ["Our DFT code, HSE06 single point (18 atoms, 3×3×3 k-mesh, spin-polarised): 6.4 min on 16 vCPUs (Intel Xeon).", "Our DFT code, HSE06 DFPT permittivity and Born charges with their ground state (18 atoms, 3×3×3 k-mesh, spin-polarised): 9.7 min on 32 vCPUs (Intel Xeon).", "Together these used 6.9 vCPU-hours."]}}